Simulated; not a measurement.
{"material": "amorphous Sb₁₅Si₁₄Se₇₁", "family": "selector and phase-change alloys", "design": {"base": "Se", "second": "Sb", "second_percent": 15, "third": "Si", "third_percent": 14, "fourth": null, "fourth_percent": 0}, "nominal_atomic_percent": {"Sb": 15.0, "Se": 71.0, "Si": 14.0}, "method": "One cell of this glass, which learned potentials quenched from the melt and DFT then relaxed. One cell's values scatter about the glass's. The melts were cooled under a load, which was chosen to bring six trial glasses near their measured densities. So fast a quench leaves more disorder than a real glass has, and the composition may really crystallise or unmix. VASP then calculated the cells in r²SCAN+rVV10 at one k-point, without spin. A cell counts as relaxed if no force is over 0.15 eV/Å. A learned potential proposes how the ions follow a strain or a field, and directions in which it slides are pinned. That can leave one cell's modulus a fifth too high. The moduli are Voigt's averages, an upper bound. Neighbours are counted within 0.4 Å of the sum of their covalent radii but not across four-membered rings, and their means are over the atoms. The mean bond length averages each kind of bond's median. The formation energy is from the elements' crystals and molecules, whose runs had their own cutoff and k-meshes, with no correction. The electrons' responses are plain r²SCAN's. The spectrum is of independent electrons on a finer mesh, with the empty bands raised by HSE06's shift. Tauc's line is fitted where α is 100,000 to 400,000 per cm. The index is at 1550 nm, from that spectrum alone. The index leaves out the defects' absorption, below the Tauc gap or under 0.25 eV in r²SCAN. A nearly gapless cell's index can be a fifth from the others'.", "check_against_measurements": {"summary": "Against measurements on chalcogenide films and glasses, this method's mean error, and its root-mean-square error in a change, were: density 3% low and 4% (32 cases, and 1 with no value); Young's modulus 14% low and 20% (32 cases); index 7% high and 11% (18 cases); dielectric constant κ 4% high and 24% (8 cases, and 2 with no value); Tauc gap 22% low and 29% (27 cases). Over amorphous materials of all sorts, they were 1% high and 2% for 50 bond lengths, and 1% high and 13% for 53 coordination numbers. Between like materials the Tauc gap did no better than predicting no change. There were too few cases to judge dielectric constant κ. No formation energy or thermal conductivity was compared.", "properties": {"density": {"bar": "met", "least_change_taken_as_resolved": "10%"}, "Young's modulus": {"bar": "missed, with an error in a change of 20%, against a bar of 13% and 44% for predicting no change", "least_change_taken_as_resolved": "22%"}, "refractive index": {"bar": "missed, with an error in a change of 11%, against a bar of 3.5% and 22% for predicting no change", "least_change_taken_as_resolved": "13%"}, "mean bond length": {"bar": "missed, with an error in a change of 2.7% among films, against a bar of 2% and 22% for predicting no change", "least_change_taken_as_resolved": "4%"}, "mean coordination number": {"bar": "missed, with an error in a change of 13% (15% among films), against a bar of 10% and 69% for predicting no change", "least_change_taken_as_resolved": "17%"}}, "failed": {"Tauc gap, between like materials": "an error in a change of 29%, against a bar of 9% and 24% for predicting no change"}}, "atoms_in_the_cell": {"Sb": 16, "Se": 73, "Si": 14}, "density_g_per_cm3": 4.364, "youngs_modulus_gpa": 17.217, "mean_coordination": 2.447, "mean_bond_length_angstrom": 2.435, "formation_energy_ev_per_atom": -0.22, "bulk_modulus_gpa": 13.838, "shear_modulus_gpa": 6.66, "failures": [], "structure_from_the_learned_potential": {"cubic_cell_side_angstrom": 14.497, "positions_angstrom": {"Sb": [[5.19, 6.294, 3.434], [11.935, 10.223, 5.893], [3.452, 14.127, 10.223], [0.803, 9.018, 0.265], [9.938, 3.546, 0.77], [14.1, 5.593, 12.616], [6.937, 9.304, 13.555], [9.398, 3.228, 9.835], [5.998, 5.613, 9.499], [3.147, 2.519, 12.506], [9.537, 8.927, 8.351], [3.374, 0.706, 1.197], [7.201, 0.088, 10.849], [8.554, 1.021, 7.018], [3.308, 4.437, 1.186], [1.555, 2.689, 4.409]], "Se": [[12.087, 8.565, 7.901], [7.384, 13.094, 13.053], [1.45, 11.982, 0.73], [0.01, 6.118, 5.061], [9.629, 0.97, 11.161], [10.426, 6.655, 10.803], [12.705, 5.585, 2.026], [2.544, 4.57, 7.375], [4.605, 2.519, 2.571], [13.605, 2.303, 12.114], [8.369, 7.292, 6.721], [1.538, 2.583, 0.66], [4.896, 0.88, 13.488], [4.567, 4.576, 13.436], [10.731, 12.541, 1.394], [3.182, 8.011, 11.38], [11.511, 12.847, 3.668], [7.445, 10.72, 1.222], [1.146, 7.902, 8.132], [10.89, 8.263, 3.293], [10.831, 4.916, 5.337], [0.791, 10.829, 11.758], [11.473, 4.59, 11.186], [12.477, 12.274, 10.438], [1.262, 13.734, 8.786], [8.262, 12.693, 9.383], [1.229, 0.257, 3.464], [2.873, 1.433, 6.319], [2.997, 10.917, 8.86], [12.913, 1.175, 10.087], [12.269, 1.351, 13.775], [4.878, 7.438, 8.015], [6.624, 11.018, 9.655], [12.925, 12.386, 0.563], [2.245, 12.019, 5.6], [13.855, 7.828, 11.313], [4.924, 13.723, 4.086], [12.682, 8.836, 14.473], [7.706, 2.3, 0.278], [7.03, 2.387, 8.643], [0.263, 1.346, 8.699], [1.099, 6.284, 0.127], [0.212, 8.828, 2.839], [8.121, 5.279, 7.908], [1.376, 4.965, 10.748], [3.209, 7.346, 4.759], [6.965, 7.667, 10.786], [4.131, 11.464, 12.564], [5.621, 4.752, 5.463], [4.956, 8.155, 0.412], [11.258, 10.309, 10.691], [13.402, 4.686, 8.064], [13.664, 0.143, 0.725], [7.821, 4.26, 12.068], [10.721, 2.25, 7.625], [9.699, 12.824, 13.056], [12.956, 12.508, 6.799], [9.47, 13.604, 4.53], [8.843, 5.267, 2.42], [5.663, 10.549, 6.183], [9.439, 10.644, 6.365], [10.946, 1.965, 2.57], [6.929, 8.209, 3.723], [8.7, 7.434, 14.024], [3.875, 2.172, 9.993], [1.538, 14.359, 12.363], [5.028, 13.915, 7.85], [3.902, 10.366, 2.813], [11.567, 13.258, 8.505], [7.799, 2.294, 4.833], [13.533, 2.426, 5.08], [7.785, 0.339, 1.615], [10.092, 10.549, 12.799]], "Si": [[10.826, 5.951, 3.3], [0.656, 5.864, 7.238], [8.447, 6.402, 12.002], [4.301, 11.598, 4.687], [5.846, 9.39, 2.115], [13.03, 4.523, 5.791], [12.783, 7.912, 2.054], [1.297, 7.205, 10.33], [2.897, 10.261, 11.086], [5.078, 11.712, 8.094], [2.837, 14.129, 4.957], [9.024, 1.079, 3.377], [4.039, 6.057, 6.438], [1.991, 12.287, 13.098]]}}, "structure_relaxed_by_dft": {"cubic_cell_side_angstrom": 14.557, "positions_angstrom": {"Sb": [[5.323, 6.179, 3.433], [12.294, 10.255, 5.984], [3.514, 14.203, 10.24], [0.783, 8.865, 14.542], [9.835, 3.498, 0.778], [14.117, 5.39, 12.402], [6.826, 9.342, 13.664], [9.378, 3.325, 9.835], [6.066, 5.817, 9.461], [3.156, 2.666, 12.493], [9.791, 9.416, 8.508], [3.245, 0.665, 1.251], [7.158, 0.324, 10.969], [8.672, 1.008, 7.058], [3.147, 4.427, 1.198], [1.546, 2.731, 4.489]], "Se": [[12.326, 8.944, 8.224], [7.344, 13.346, 13.158], [1.326, 11.581, 0.572], [0.002, 6.121, 5.009], [9.598, 1.172, 11.299], [10.461, 6.756, 10.793], [12.696, 5.461, 1.94], [2.558, 4.628, 7.376], [4.458, 2.52, 2.588], [13.993, 2.058, 12.315], [8.777, 7.542, 6.984], [1.445, 2.516, 0.633], [4.748, 0.873, 13.533], [4.578, 4.59, 13.566], [10.724, 12.148, 1.49], [3.258, 7.973, 11.305], [11.435, 12.806, 3.675], [7.358, 10.784, 1.232], [1.193, 7.949, 8.093], [11.092, 8.252, 3.261], [10.85, 4.913, 5.289], [0.854, 10.866, 11.485], [11.414, 4.677, 11.12], [12.244, 12.648, 10.705], [1.206, 13.883, 8.959], [8.262, 12.973, 9.553], [1.236, 0.288, 3.517], [2.837, 1.458, 6.396], [3.139, 10.977, 8.808], [12.993, 1.45, 10.202], [12.413, 1.319, 13.912], [5.013, 7.562, 7.856], [6.729, 11.198, 9.741], [12.886, 12.243, 0.531], [2.298, 12.094, 5.663], [14.012, 7.802, 11.349], [4.928, 13.852, 4.124], [12.7, 8.738, 14.418], [7.442, 2.413, 0.519], [7.126, 2.438, 8.644], [0.287, 1.463, 8.778], [0.873, 5.927, 14.498], [0.367, 8.579, 2.572], [8.308, 5.474, 8.001], [1.421, 4.924, 10.577], [3.27, 7.247, 4.667], [7.022, 7.864, 10.754], [4.167, 11.362, 12.568], [5.689, 4.703, 5.542], [4.946, 8.131, 0.527], [11.776, 10.539, 11.476], [13.444, 4.768, 8.03], [13.557, 14.493, 0.847], [7.809, 4.415, 11.996], [10.787, 2.322, 7.784], [9.654, 13.112, 13.203], [12.917, 12.646, 6.965], [9.35, 13.531, 4.467], [8.859, 5.313, 2.394], [5.863, 10.771, 6.197], [9.716, 10.514, 6.135], [10.876, 1.847, 2.485], [6.971, 8.183, 3.793], [8.729, 7.55, 14.013], [3.953, 2.2, 10.035], [1.725, 14.296, 12.715], [5.06, 14.051, 7.923], [3.951, 10.425, 2.916], [11.228, 12.871, 8.548], [7.862, 2.248, 4.879], [13.553, 2.456, 5.06], [7.642, 0.348, 1.623], [9.916, 10.788, 13.066]], "Si": [[10.881, 5.95, 3.256], [0.659, 5.92, 7.193], [8.464, 6.558, 11.983], [4.365, 11.712, 4.751], [5.861, 9.386, 2.222], [13.052, 4.554, 5.761], [12.89, 7.783, 1.922], [1.353, 7.193, 10.273], [2.995, 10.225, 10.985], [5.207, 11.827, 8.135], [2.842, 14.225, 5.018], [8.97, 0.993, 3.366], [4.096, 6.073, 6.418], [1.996, 12.099, 13.067]]}}, "run_times": ["melt and quench on a learned NEP in LAMMPS, and an anneal on PET-MAD-S 1.6, 6 runs (97 to 103 atoms): 832 to 918 s each on 4 vCPUs (AMD EPYC).", "r²SCAN+rVV10 relaxation in VASP, 6 runs (97 to 103 atoms): 662 to 4,648 s each on 16 vCPUs (AMD EPYC, Intel Xeon).", "r²SCAN response to a field in VASP, with no result, 3 runs: 78 to 174 s each on 16 vCPUs (AMD EPYC, Intel Xeon).", "r²SCAN+rVV10 elastic constants in VASP, 6 runs (97 to 103 atoms): 807 to 1,381 s each on 16 vCPUs (AMD EPYC, Intel Xeon).", "HSE06 levels in VASP, 4 runs (97 to 103 atoms): 200 to 1,082 s each on 16 vCPUs (AMD EPYC, Intel Xeon).", "r²SCAN optical spectrum in VASP, 4 runs (97 to 103 atoms): 826 to 1,180 s each on 16 vCPUs (AMD EPYC).", "r²SCAN response to a field in VASP (103 atoms): 1,242 s on 16 vCPUs (Intel Xeon).", "r²SCAN+rVV10 force constants in VASP (103 atoms): 917 s on 16 vCPUs (AMD EPYC)."]}